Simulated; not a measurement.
{"formula": "Ca2YBiO6", "space_group": "R3", "property": "band gap", "method": {"name": "HSE06, without phonons or spin–orbit coupling, but for the values that name the coupling", "program": "dft", "known_error": "In our tests on 150 semiconductors to which it gave 1 to 4 eV, HSE06 missed the measured gap by 0.3 eV on average, and was up to about 1 eV too narrow in ionic ones."}, "notes": ["The change that spin–orbit coupling makes to the gap is from HSE06 made self-consistent with it.", "Coordinates of k are in the reciprocal axes of the conventional cell."], "values": {"band_gap_eV": 3.81, "gap_type": "indirect", "valence_top_at": "zone-boundary point k = (0.5, 0, 0.5)", "conduction_bottom_at": "Γ", "least_direct_gap_eV": 3.96, "least_direct_gap_at": "Γ", "band_gap_with_spin_orbit_eV": 3.84, "least_direct_gap_with_spin_orbit_eV": 3.98}, "structure": {"cell": {"a": 5.77, "c": 14.835}, "sites": [["Ca", "3a", 0, 0, 0], ["Ca", "3a", 0, 0, 0.4981], ["Y", "3a", 0, 0, 0.2212], ["Bi", "3a", 0, 0, 0.7152], ["O", "9b", 0.0594, 0.3415, 0.7849], ["O", "9b", 0.0678, 0.7001, 0.2893]], "relaxed_in": "r²SCAN", "starting_structure": "a calculated one from the Alexandria database"}, "ground_state": {"method": "r²SCAN", "program": "dft", "energy_above_hull_meV_per_atom": 0, "band_gap_eV": 2.78, "band_gap_with_spin_orbit_eV": 2.81, "magnetic_order": "none"}, "run_times": {"this_property": ["HSE06 single point with band energies, 2 runs (10 atoms, bands at 1 k-point): 10 s (3×3×3 k-mesh) and 23 s (4×4×4 k-mesh) on 16 vCPUs (AMD EPYC).", "HSE06+SOC single point with band energies (10 atoms, 3×3×3 k-mesh, bands at 1 k-point): 72 s on 16 vCPUs (AMD EPYC).", "Together these used 28 vCPU-minutes."]}}